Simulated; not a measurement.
{"formula": "FeNi3Rh", "space_group": "Cmcm", "property": "relaxed structure and formation energy", "method": {"name": "r²SCAN", "program": "dft", "known_error": "On magnetic metals in our tests, it missed measured formation enthalpies by 0.08 eV per atom and volumes by 2% on average. Its competing phases and elements may have used any of our builds. Put on one zero, their energies agreed within 0.13 meV per atom in nine of ten, but about one magnetic run in fifty ended in another state."}, "notes": ["A learned potential took the relaxation's first steps, and DFT finished it. No distortion of lower symmetry was looked for, except any that an order of spins or orbitals brings, so the crystal may be unstable against one.", "The hull is built from a list of measured and predicted phases of these elements, in the same method. Most of those were relaxed by a learned potential and then loosely by DFT, which in a few left the potential's cell as it was.", "In our tests the cohesive energies of 22 transition metals missed by 0.4 eV per atom on average, and a compound carries its elements' errors in proportion.", "The states at the Fermi level are averaged over about 0.1 eV.", "A label such as Ni1 counts that element's sites, in the structure's order.", "The formation energy is relative to ferromagnetic bcc Fe, ferromagnetic fcc Ni and fcc Rh.", "Our list of phases has no other structure of this formula, so none was compared.", "r²SCAN puts the magnetic metals Cr, Fe and Co too low in energy beside many of their compounds, so one that has been made can seem unstable, most of all where that element is among its competing phases. In our tests, the formation energies of CoSb, Co₂P, Zr₂Co, HfCo₂, FeGe, FeSi and Cr₃Si lay about 0.1 to 0.2 eV per atom above measured ones, but those of Pt's alloys with Cr or Fe (CrPt₃, FePt, FePt₃ and Fe₃Pt) lay about as far below.", "The calculation leaves out spin–orbit coupling, which is strong on Rh, and can change or remove the moments, and with them the order and any gap.", "r²SCAN can give a metal moments that are too large, or that the real one lacks, and can choose the wrong order."], "structure": {"cell": {"a": 2.625, "b": 21.779, "c": 4.084}, "sites": [["Fe", "4c", 0, 0.13, 0.25], ["Ni", "4c", 0, 0.5338, 0.25], ["Ni", "4c", 0, 0.7352, 0.25], ["Ni", "4c", 0, 0.9389, 0.25], ["Rh", "4c", 0, 0.3357, 0.25]], "relaxed_in": "r²SCAN", "before_relaxation": {"source": "a calculated one from the Alexandria database", "space_group": "Cmcm", "cell": {"a": 2.6, "b": 22.149, "c": 4.141}, "sites": [["Fe", "4c", 0, 0.1289, 0.25], ["Ni", "4c", 0, 0.5331, 0.25], ["Ni", "4c", 0, 0.734, 0.25], ["Ni", "4c", 0, 0.9374, 0.25], ["Rh", "4c", 0, 0.3351, 0.25]]}}, "values": {"formation_energy_eV_per_atom": -0.014, "energy_above_hull_meV_per_atom": 95, "cohesive_energy_eV_per_atom": 4.83, "band_gap_eV": 0.0, "states_at_fermi_level_per_eV_per_atom": 0.91, "unenhanced_sommerfeld_coefficient_mJ_per_K2_per_mol_of_atoms": 2.13, "density_g_per_cm3": 9.52, "volume_Å3_per_atom": 11.68, "magnetic_order": "ferromagnetic", "kind_of_order_is_decided_in_this_method": true, "net_moment_μB_per_formula_unit": 6.12, "dimensions_of_bonding": 3, "is_polar": false, "nearest_neighbours_Å": {"Ni–Ni": 2.45, "Fe–Ni": 2.47, "Fe–Rh": 2.54}, "neighbours": {"Fe": "6 Ni (2 at 2.47, 2 at 2.53 and 2 at 2.64 Å), 4 Rh at 2.54 Å and 2 Fe at 2.63 Å [anticuboctahedron]", "Ni1": "10 Ni at 2.45 to 2.63 Å and 2 Fe at 2.47 Å [anticuboctahedron]", "Ni2": "6 Ni (4 at 2.51 and 2 at 2.63 Å), 4 Rh (2 at 2.55 and 2 at 2.56 Å) and 2 Fe at 2.64 Å [anticuboctahedron]", "Ni3": "8 Ni (2 at 2.45, 4 at 2.50 and 2 at 2.63 Å), 2 Fe at 2.53 Å and 2 Rh at 2.60 Å [anticuboctahedron]", "Rh": "4 Fe at 2.54 Å, 6 Ni (2 at 2.55, 2 at 2.56 and 2 at 2.60 Å) and 2 Rh at 2.63 Å [anticuboctahedron]"}, "lowest_mixture_of_other_formulas": [{"formula": "Fe2Ni5Rh", "space_group": "Pbam", "share_of_atoms": 0.8, "formation_energy_eV_per_atom": -0.136, "structure_is_from": "Alexandria"}, {"formula": "Ni4Rh", "space_group": "I4/m", "share_of_atoms": 0.125, "formation_energy_eV_per_atom": -0.002, "structure_is_from": "Alexandria"}, {"formula": "Rh", "share_of_atoms": 0.075}], "energy_above_that_mixture_meV_per_atom": 95}, "run_times": {"relaxation_and_ground_state": ["The learned potential PET-OMat, first guess at the structure, which DFT may not use (10 atoms): 9 s on 4 vCPUs (AMD EPYC).", "r²SCAN single point, 6 runs (10 atoms): from 17 s (450 k-points, light settings) to 61 s (450 k-points, spin-polarised, light settings) on 4 vCPUs (Intel Xeon), summing to 3.9 min.", "r²SCAN single point, 14 runs (spin-polarised): from 19 s (10 atoms, 560 k-points, light settings) to 4.4 min (40 atoms, 200 k-points, light settings) on 16 vCPUs (Intel Xeon), summing to 20 min.", "r²SCAN relaxation, 4 runs (spin-polarised): from 19 s (10 atoms, 405 k-points, 8 steps) to 70 s (20 atoms, 160 k-points, 6 steps) on 16 vCPUs, summing to 3.1 min.", "r²SCAN single point, 2 runs (spin-polarised, light settings): 98 s (20 atoms, 280 k-points) and 20 min (40 atoms, 200 k-points) on 16 vCPUs (Intel Xeon).", "r²SCAN single point with band energies (10 atoms, 800 k-points, bands at 373 k-points, spin-polarised): 79 s on 16 vCPUs (Intel Xeon).", "Together these used 12 vCPU-hours."]}}